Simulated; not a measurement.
{"formula": "CeRhIn5", "space_group": "P4/mmm", "property": "relaxed structure and ground state", "method": {"name": "BLYP", "program": "dft", "in_general": "The crystal is relaxed with density functional theory in a plane-wave PAW code, using BLYP, a GGA functional, with spin. DFT starts from a learned potential's guess (PET-MAD or PET-OMat) where that lies near the starting structure, and from the starting structure too where the guess goes far. A few collinear magnetic orders are tried wherever a moment survives, and the relaxation keeps the starting symmetry unless such an order lowers it. All this is at 0 K, for perfectly ordered crystals, without zero-point energy, spin–orbit coupling, a Hubbard U or long-range dispersion forces."}, "notes": ["Ce's 4f electrons are in the valence. Functionals often place such levels poorly, and we haven't tested BLYP on them."], "caution": "Some of these results are doubtful; see the notes after them.", "values": {"volume_Å3_per_atom": 25.93, "density_g_per_cm3": 7.48, "formation_energy_eV_per_atom": -0.403, "band_gap_eV": 0.0, "magnetic_order": "ferromagnetic", "net_spin_moment_μB_per_formula_unit": 1.09, "largest_atomic_spin_moment_μB": 0.91}, "structure": {"cell": {"a": 4.835, "c": 7.764}, "sites": [["Ce", "1a", 0, 0, 0], ["Rh", "1b", 0, 0, 0.5], ["In", "1c", 0.5, 0.5, 0], ["In", "4i", 0, 0.5, 0.305]], "relaxed_in": "BLYP", "starting_structure": "a calculated one from the Materials Project", "before_relaxation": {"space_group": "P4/mmm", "cell": {"a": 4.696, "c": 7.536}, "sites": [["Ce", "1a", 0, 0, 0], ["Rh", "1b", 0, 0, 0.5], ["In", "1c", 0.5, 0.5, 0], ["In", "4i", 0, 0.5, 0.3048]]}}, "notes_on_the_results": {"notes": ["Relaxed CeRhIn₅: space group P4/mmm, 7 atoms in the primitive cell, 25.93 Å³ per atom, 7.48 g/cm³", "Neighbours: Ce has 12 In (8 at 3.38 and 4 at 3.42 Å). Rh has 8 In at 2.85 Å [cube]. In1 has 8 In at 3.38 Å and 4 Ce at 3.42 Å [cuboctahedron]. In2 has 2 Rh at 2.85 Å, 7 In (1 at 3.03, 2 at 3.38 and 4 at 3.42 Å) and 2 Ce at 3.38 Å. The shortest Ce–Rh distance is 3.88 Å.", "Formation energy: −0.403 eV per atom, from fcc Ce (space group Fm-3m), fcc Rh (space group Fm-3m) and tetragonal In (space group I4/mmm).", "Magnetism: undecided, since the lowest states are too close to rank with confidence. One has opposed spins and no net moment, and the results here are for another, which is ferromagnetic, with a net moment of 1.09 μB per formula unit (μ₀M = 0.070 T). The moments within atomic spheres, whose radii are about 0.4 of each atom's shortest bond and so grow with it, are Ce 0.91 μB.", "This is the lowest state found from seven collinear starts. On the structure relaxed from parallel spins, rougher runs with fewer k-points give the states these energies in meV per Ce, by the share of Ce–Ce pairs that are opposed: all at 4.83 Å and none at 7.76 Å, −4.1; none at 4.83 Å and all at 7.76 Å, −0.8; parallel, 0; half at 4.83 Å and none at 7.76 Å, +2.0. With the full k-points, and relaxed only where that promised a gain, the best other state lies 0.9 meV per Ce higher. The list leaves out further states, from +3.0 up.", "Band gap (BLYP): none, so it is a metal. The density of states at the Fermi level, averaged over about 0.1 eV, is 1.09 per eV per atom. Its spin polarisation is 59%, in favour of the majority spin."]}, "run_times": {"this_calculation": ["BLYP single point, 13 runs: from 11 s (7 atoms, 192 k-points, light settings) to 4.0 min (14 atoms, 128 k-points, spin-polarised, light settings) on 4 vCPUs (Intel Xeon), summing to 22 min.", "BLYP single point, 8 runs (spin-polarised): from 31 s (7 atoms, 200 k-points, light settings) to 3.1 min (14 atoms, 250 k-points) on 16 vCPUs, summing to 8.5 min.", "BLYP relaxation (7 atoms, 256 k-points, spin-polarised, 5 steps): 2.6 min on 4 vCPUs (Intel Xeon).", "BLYP single point with band energies, 2 runs (7 atoms, 500 k-points, bands at 144 k-points, spin-polarised): 16 s to 2.7 min each on 16 vCPUs.", "Together these used 4.7 vCPU-hours."]}}